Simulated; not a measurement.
{"formula": "Sr3Ga2HfO8", "space_group": "P-3m1", "property": "Bader charges", "method": {"name": "r²SCAN, with Bader's analysis of the density", "program": "our DFT code", "known_error": "In our tests on over 100 crystals, our DFT code's and VASP's mean charges of an element differed by 0.01 e in the median, and by about 0.3 e at most, in perchlorates, where our DFT code's match a calculation with all the electrons."}, "notes": ["Sites are numbered by element in the order of the structure's list, and are given only where an element's atoms differ by 0.05 e or more.", "A Bader charge is not an oxidation state: in a salt it's usually smaller, and in an alloy it also counts how the atoms share the space.", "Our own script averages the atoms' charges, and gives any maximum of the density on a bond between two like atoms of a non-metal or metalloid to those atoms.", "The values leave out spin–orbit coupling.", "The remaining notes are on the crystal's structure and ground state.", "The gap in r²SCAN is typically 20 to 30% too narrow, by our tests."], "values": {"mean_charges_e": {"Sr": 1.63, "Ga": 1.89, "Hf": 2.68, "O": -1.42}, "charges_of_unlike_sites_e": {"Sr1": 1.69, "Sr2": 1.6}, "mean_basin_volumes_Å3": {"Sr": 17.2, "Ga": 8.7, "Hf": 9.5, "O": 15.2}}, "structure": {"cell": {"a": 5.688, "c": 7.153}, "sites": [["Sr", "1a", 0, 0, 0], ["Sr", "2d", "1/3", "2/3", 0.3548], ["Ga", "2d", "1/3", "2/3", 0.7958], ["Hf", "1b", 0, 0, 0.5], ["O", "2d", "1/3", "2/3", 0.0409], ["O", "6i", 0.1667, 0.8333, 0.6732]], "relaxed_in": "r²SCAN", "starting_structure": "a calculated one from the Alexandria database"}, "ground_state": {"method": "r²SCAN", "program": "our DFT code", "energy_above_hull_meV_per_atom": 79, "magnetic_order": "none"}, "run_times": {"this_property": ["Our DFT code, r²SCAN single point with Bader charges (14 atoms, 243 k-points): 17 s on 4 vCPUs (AMD EPYC)."]}}